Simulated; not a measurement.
{"material": "amorphous SiO₂/largely crystalline HfO₂ with an oxide layer of 50% Be and 50% Sn", "family": "dipole layers between amorphous silica and largely crystalline hafnia", "design": {"dopant": "Sn", "codopant": "Be", "share": 50}, "added_cations_1e14_per_cm2": {"Be": 3.63, "Sn": 3.63}, "method": "Learned potentials made this structure. NEP89 quenched the two films, and PET-MAD relaxed them, and then, with every mass set to 25 u, melted the middle of the stack at 5000 K, held it at 3200 K for 4.5 ps, cooled it to 1400 K in 9 ps and then to 100 K, and relaxed it. r²SCAN at 500 eV (PAW, Γ point, dipole correction) then relaxed it for up to 12 steps, towards 0.12 eV/Å. Atoms tagged 0 stayed where the potentials put them, and those tagged 2 moved as one body. The undoped stacks' and crystalline oxides' values were calculated beforehand in the DFT code, with the same PAW files. A threshold shift is the vacuum step of a blank, which is the same stack with a layer of HfO₂, less this stack's.", "check_against_measurements": "This method missed its check: for six elements, differences between mean shifts were 0.32 V off, where 0.25 was allowed and predicting no change gives 0.44. That supports a large change's direction, and not its size. The other quantities are unchecked. No measured shift was compared for Be. No measured shift was compared for Sn.", "limits": "There is no silicon channel, gate metal or fixed charge, and the layer was put at the interface by hand. The potentials have no explicit long-range electrostatics. PET-MAD's energies favour large dipoles more than r²SCAN's do, so it probably exaggerates differences between layers. The slab's free faces can set its gap. The melt's height is fixed by an assumed volume for each oxide, which the added thickness mostly repeats.", "note": "This is one small glass. Its step scatters from glass to glass by 0.6 to 1.2 V, depending on the layer, so only the mean of many is a prediction. A state's shares are as the DFT code divides it among the atoms, and another division would give other shares.", "zero_of_the_shifts": "The blank only adds HfO₂ to HfO₂, which should shift nothing, yet its vacuum step lies 0.26 ± 0.05 V from that of the stack with no layer, for an unknown cause. So the zero of these shifts is unsure by about that much, and those from the blank were mostly more negative than the measured ones.", "threshold_shift_of_all_cells_V": {"mean": -0.002, "standard_error": 0.074, "cells": 120, "mean_from_the_stack_with_no_layer": 0.257}, "r2SCAN": {"vacuum_step_hafnia_less_silica_eV": -1.115, "slab_gap_eV": 2.888, "highest_filled_state_shares": {"O": 0.95, "Si": 0.0, "Hf": 0.05, "Be": 0.0, "Sn": 0.0}, "lowest_empty_state_shares": {"O": 0.57, "Si": 0.03, "Hf": 0.03, "Be": 0.01, "Sn": 0.37}, "threshold_shift_V": -0.739, "largest_force_left_eV_per_angstrom": 0.073, "dopants": {"Be": {"effective_coordination_number": 3.21, "oxygen_bond_angstrom": 1.585, "share_of_its_oxygens_on_Si": 0.62, "share_of_its_oxygens_on_Hf": 0.46}, "Sn": {"effective_coordination_number": 4.5, "oxygen_bond_angstrom": 2.0, "share_of_its_oxygens_on_Si": 0.53, "share_of_its_oxygens_on_Hf": 0.4}}, "Si_O_Si_bridges": 41, "oxygens_on_one_Si": 14, "O_O_bonds": 0}, "structure_from_the_learned_potentials": {"cell_angstrom": [10.5, 10.5, 29.0], "elements": "O O O O O O O O O O Si O O Si O Si O Si Si Si O O Si O Si Si O O O O O O O O O Si Si Si Si O O O O Si Si Si Si O O O O O O Si O Si Si Si O Si Si O O O Si O O O O O O O Hf O O Hf O O O Hf Hf O Hf O Hf Hf Hf Hf O Hf O O Hf O O O Hf Hf Hf O O O O O O O O O O O O Hf Hf O Hf Hf O O O Hf O O Hf O O O O O Hf O O O O O O Hf O O Hf O O O O Hf O Be O Sn Sn O O O O Be O Sn O O Be O O Be O Sn", "tags": "00000010100110011001011100111000000101111111001101010010101110101011111111121122221111221121212211222221111222121122121111112121212212212211222211111111111111111111", "positions_angstrom": [[5.554, 1.892, 6.436], [6.562, 4.452, 5.928], [10.26, 9.547, 7.874], [0.335, 1.472, 8.992], [4.855, 10.169, 7.801], [3.696, 0.195, 5.46], [8.539, 5.429, 12.366], [0.95, 10.071, 5.547], [7.523, 9.526, 16.353], [6.982, 8.707, 7.902], [5.445, 3.518, 6.73], [2.06, 8.97, 16.528], [5.123, 1.76, 12.831], [2.313, 3.588, 6.364], [0.058, 5.784, 8.139], [3.344, 7.527, 9.764], [3.604, 6.305, 10.834], [0.138, 5.9, 6.525], [1.889, 1.726, 8.596], [6.392, 9.093, 15.337], [4.656, 7.613, 8.706], [1.806, 7.242, 9.278], [9.917, 2.907, 15.275], [8.201, 4.036, 9.941], [2.177, 0.62, 5.92], [10.296, 10.442, 9.202], [4.358, 4.066, 13.908], [2.585, 0.172, 12.14], [7.237, 0.585, 11.851], [8.821, 9.131, 5.843], [3.919, 3.954, 6.272], [5.776, 3.847, 8.32], [0.394, 7.495, 6.175], [2.238, 0.575, 7.528], [6.264, 9.827, 5.66], [6.471, 0.899, 13.229], [7.304, 8.705, 6.288], [3.932, 2.846, 12.846], [0.67, 6.082, 9.565], [8.483, 5.759, 15.028], [8.816, 10.228, 9.933], [6.874, 5.92, 10.312], [3.371, 9.062, 10.276], [2.708, 5.012, 11.358], [7.601, 5.665, 6.37], [6.919, 4.729, 9.124], [7.513, 9.852, 10.838], [6.028, 9.928, 13.938], [7.612, 5.646, 7.993], [5.811, 5.456, 15.528], [9.173, 5.46, 5.924], [9.658, 3.62, 13.836], [2.057, 3.175, 7.912], [10.387, 9.056, 6.331], [0.904, 9.851, 10.233], [5.102, 0.3, 6.316], [5.737, 4.923, 14.004], [5.566, 8.991, 8.666], [1.506, 4.871, 10.266], [2.41, 10.338, 10.634], [8.504, 4.761, 13.809], [7.103, 7.134, 5.833], [5.793, 5.926, 12.788], [1.957, 2.213, 5.498], [8.434, 5.48, 10.78], [1.336, 4.87, 6.014], [6.093, 9.616, 10.062], [7.572, 8.48, 11.767], [3.661, 3.674, 11.462], [9.784, 6.331, 10.403], [2.786, 1.25, 9.852], [7.391, 1.474, 14.355], [4.897, 4.244, 17.036], [3.548, 3.911, 18.666], [6.418, 4.048, 18.431], [1.402, 7.322, 22.008], [3.016, 3.972, 16.294], [2.579, 2.38, 13.602], [8.402, 5.956, 23.483], [10.152, 4.657, 23.112], [4.905, 2.073, 22.011], [4.905, 5.953, 23.48], [10.196, 0.756, 19.35], [1.429, 7.106, 19.965], [1.652, 3.239, 17.83], [8.238, 3.024, 18.165], [6.65, 9.905, 23.11], [6.655, 4.66, 23.11], [5.739, 2.629, 16.107], [6.762, 5.963, 19.13], [6.651, 8.433, 21.718], [1.162, 4.855, 18.891], [1.402, 2.071, 22.012], [2.861, 7.071, 17.924], [1.401, 8.762, 23.533], [8.4, 0.704, 23.487], [4.687, 8.204, 18.033], [8.426, 8.604, 17.957], [10.15, 9.907, 23.111], [3.153, 3.182, 21.726], [10.153, 3.183, 21.724], [8.399, 8.762, 23.53], [4.906, 3.513, 23.537], [10.208, 2.357, 17.982], [8.658, 4.782, 19.07], [4.883, 8.75, 15.996], [10.297, 9.997, 17.518], [4.899, 0.704, 23.482], [10.152, 8.432, 21.72], [3.152, 8.434, 21.72], [4.897, 6.96, 19.937], [8.402, 7.321, 22.005], [3.136, 5.776, 19.381], [0.64, 3.845, 15.898], [4.901, 7.321, 22.006], [3.154, 4.657, 23.113], [1.262, 10.047, 19.636], [1.403, 5.952, 23.481], [2.265, 1.296, 17.403], [10.118, 6.042, 19.45], [10.182, 7.449, 18.001], [4.1, 8.2, 13.122], [1.428, 8.49, 18.396], [2.44, 6.609, 15.131], [8.403, 3.514, 23.537], [8.346, 7.206, 19.83], [10.15, 5.904, 21.525], [8.484, 3.083, 16.076], [8.402, 2.07, 22.012], [1.554, 2.062, 19.791], [1.402, 3.511, 23.54], [3.145, 0.655, 21.526], [4.925, 1.58, 19.986], [3.152, 5.906, 21.526], [10.148, 0.655, 21.527], [3.197, 0.718, 19.294], [4.902, 8.761, 23.534], [6.65, 0.655, 21.526], [6.572, 0.384, 19.399], [7.423, 6.852, 17.334], [1.399, 0.702, 23.485], [6.654, 5.905, 21.523], [6.655, 3.184, 21.723], [3.151, 9.908, 23.111], [7.032, 3.914, 13.914], [5.763, 1.381, 17.059], [3.42, 9.231, 19.096], [3.106, 8.426, 14.817], [6.008, 7.866, 12.794], [4.878, 0.414, 17.855], [7.146, 1.367, 17.768], [8.377, 1.944, 19.9], [8.565, 9.992, 19.408], [2.339, 0.842, 13.402], [5.042, 6.081, 17.854], [1.109, 0.231, 16.145], [6.841, 7.687, 14.665], [2.246, 10.304, 14.536], [7.265, 6.412, 15.748], [1.949, 5.19, 12.78], [10.446, 1.402, 15.088], [7.108, 2.686, 15.204], [6.41, 8.913, 18.789], [2.176, 4.716, 14.666]]}, "structure_after_r2SCAN": {"cell_angstrom": [10.5, 10.5, 29.0], "elements": "O O O O O O O O O O Si O O Si O Si O Si Si Si O O Si O Si Si O O O O O O O O O Si Si Si Si O O O O Si Si Si Si O O O O O O Si O Si Si Si O Si Si O O O Si O O O O O O O Hf O O Hf O O O Hf Hf O Hf O Hf Hf Hf Hf O Hf O O Hf O O O Hf Hf Hf O O O O O O O O O O O O Hf Hf O Hf Hf O O O Hf O O Hf O O O O O Hf O O O O O O Hf O O Hf O O O O Hf O Be O Sn Sn O O O O Be O Sn O O Be O O Be O Sn", "tags": "00000010100110011001011100111000000101111111001101010010101110101011111111121122221111221121212211222221111222121122121111112121212212212211222211111111111111111111", "positions_angstrom": [[5.554, 1.892, 6.436], [6.562, 4.452, 5.928], [10.26, 9.547, 7.874], [0.335, 1.472, 8.992], [4.855, 10.169, 7.801], [3.696, 0.195, 5.46], [8.628, 5.445, 12.357], [0.95, 10.071, 5.547], [7.868, 9.97, 16.477], [6.982, 8.707, 7.902], [5.445, 3.518, 6.73], [2.739, 9.629, 16.904], [5.365, 2.084, 12.915], [2.313, 3.588, 6.364], [0.058, 5.784, 8.139], [3.347, 7.584, 9.781], [3.607, 6.456, 10.936], [0.138, 5.9, 6.525], [1.889, 1.726, 8.596], [6.745, 9.485, 15.468], [4.656, 7.613, 8.706], [1.826, 7.252, 9.262], [10.218, 3.315, 15.47], [8.216, 4.043, 9.934], [2.177, 0.62, 5.92], [10.296, 10.442, 9.202], [4.531, 4.343, 14.054], [2.496, 0.193, 12.196], [7.299, 0.751, 11.854], [8.821, 9.131, 5.843], [3.919, 3.954, 6.272], [5.776, 3.847, 8.32], [0.394, 7.495, 6.175], [2.238, 0.575, 7.528], [6.264, 9.827, 5.66], [6.692, 1.195, 13.289], [7.304, 8.705, 6.288], [4.104, 3.092, 13.011], [0.667, 6.116, 9.58], [8.752, 6.091, 15.023], [8.812, 10.31, 9.914], [6.861, 5.898, 10.33], [3.372, 9.118, 10.295], [2.735, 5.184, 11.51], [7.601, 5.665, 6.37], [6.919, 4.729, 9.124], [7.521, 9.986, 10.845], [6.288, 10.243, 14.052], [7.612, 5.646, 7.993], [6.018, 5.847, 15.648], [9.173, 5.46, 5.924], [9.894, 3.91, 13.995], [2.057, 3.175, 7.912], [10.387, 9.056, 6.331], [0.897, 9.855, 10.239], [5.102, 0.3, 6.316], [5.922, 5.196, 14.174], [5.566, 8.991, 8.666], [1.497, 4.994, 10.45], [2.385, 10.373, 10.675], [8.701, 5.0, 13.882], [7.103, 7.134, 5.833], [6.016, 6.196, 12.951], [1.957, 2.213, 5.498], [8.436, 5.487, 10.778], [1.336, 4.87, 6.014], [6.12, 9.666, 10.052], [7.646, 8.658, 11.816], [3.723, 3.88, 11.627], [9.748, 6.382, 10.356], [2.768, 1.272, 9.873], [7.616, 1.798, 14.414], [5.268, 4.739, 17.262], [3.929, 4.45, 18.869], [6.815, 4.582, 18.613], [1.813, 7.878, 22.225], [3.324, 4.6, 16.499], [2.837, 2.434, 13.712], [8.813, 6.512, 23.701], [10.563, 5.212, 23.33], [5.315, 2.628, 22.228], [5.315, 6.509, 23.697], [10.592, 1.294, 19.562], [1.832, 7.647, 20.182], [2.007, 3.793, 18.04], [8.6, 3.525, 18.377], [7.061, 10.461, 23.327], [7.066, 5.216, 23.328], [6.031, 3.012, 16.354], [7.153, 6.524, 19.268], [7.062, 8.989, 21.935], [1.558, 5.402, 19.099], [1.812, 2.627, 22.23], [3.279, 7.625, 18.148], [1.812, 9.318, 23.75], [8.811, 1.259, 23.705], [5.022, 8.87, 18.234], [8.832, 9.085, 18.096], [10.561, 10.463, 23.328], [3.564, 3.738, 21.944], [10.563, 3.739, 21.942], [8.81, 9.318, 23.747], [5.316, 4.069, 23.755], [10.588, 2.882, 18.193], [9.069, 5.302, 19.231], [5.259, 9.148, 16.146], [10.78, 10.501, 17.713], [5.31, 1.259, 23.7], [10.563, 8.988, 21.938], [3.563, 8.99, 21.938], [5.293, 7.492, 20.14], [8.812, 7.877, 22.223], [3.565, 6.328, 19.598], [0.915, 4.319, 16.066], [5.312, 7.877, 22.224], [3.564, 5.212, 23.33], [1.648, 10.591, 19.89], [1.814, 6.508, 23.698], [2.711, 1.872, 17.613], [10.51, 6.569, 19.663], [10.609, 7.973, 18.203], [4.314, 8.433, 13.403], [1.828, 9.039, 18.647], [2.389, 7.184, 15.322], [8.814, 4.07, 23.755], [8.755, 7.738, 20.01], [10.56, 6.46, 21.743], [8.772, 3.424, 16.26], [8.813, 2.626, 22.23], [1.945, 2.602, 20.0], [1.812, 4.066, 23.758], [3.555, 1.211, 21.744], [5.341, 2.079, 20.167], [3.563, 6.462, 21.744], [10.559, 1.21, 21.745], [3.585, 1.239, 19.552], [5.312, 9.317, 23.751], [7.06, 1.211, 21.744], [6.986, 0.807, 19.65], [7.9, 7.293, 17.428], [1.81, 1.258, 23.702], [7.065, 6.461, 21.74], [7.066, 3.74, 21.941], [3.561, 10.464, 23.328], [7.228, 4.197, 14.134], [6.114, 1.78, 17.312], [3.811, 9.757, 19.473], [3.406, 8.836, 15.095], [6.2, 8.13, 13.007], [5.278, 0.707, 18.073], [7.473, 1.852, 18.05], [8.798, 2.471, 20.113], [8.975, 10.501, 19.553], [2.475, 0.968, 13.429], [5.46, 6.611, 18.025], [1.595, 0.756, 16.365], [7.196, 8.069, 14.81], [2.363, 10.523, 14.66], [7.67, 6.843, 15.845], [2.076, 5.433, 12.984], [10.82, 1.836, 15.359], [7.366, 2.979, 15.366], [6.855, 9.322, 18.966], [2.388, 5.28, 14.902]]}, "run_times": ["melt and quench of 2 cells with the learned potential PET-MAD, 64 runs (164 atoms): 2,167 to 7,486 s each on 4 vCPUs (AMD EPYC, Intel Xeon).", "r²SCAN relaxation, 128 runs (164 atoms): 135 to 988 s each on 16 vCPUs (AMD EPYC, Intel Xeon).", "HSE06 single point, 4 runs (164 atoms): 730 to 1,393 s each on 16 vCPUs (AMD EPYC, Intel Xeon)."]}